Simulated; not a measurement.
{"formula": "V3O4F2", "space_group": "P-1", "property": "band gap", "method": {"name": "HSE06, without phonons or spin–orbit coupling", "program": "dft", "known_error": "In our tests on seven magnetic oxides of Ti or V, HSE06's gap was 0.9 to 2.2 eV wider than the measured one."}, "notes": ["The least direct gap is taken within one spin.", "HSE06's band edges were sought on its k-mesh, at points where the ground state's bands lie at or near their edges, and where its own levels pointed to a narrower gap. So a place that symmetry doesn't fix is usually taken from those bands, and is only rough.", "HSE06 can hold up moments and open a false gap in a compound that is really a metal, as many with one d electron or a mixed valence are.", "Coordinates of k are in the reciprocal axes of the conventional cell.", "The remaining notes are on the crystal's structure and ground state.", "r²SCAN+U can choose the wrong magnetic order, or give one to a crystal that really has none."], "values": {"band_gap_eV": 1.76, "gap_type": "indirect", "valence_top_at": "zone-boundary point k = (0, 0.5, 0)", "conduction_bottom_at": "zone-boundary point k = (0, 0, 0.5)", "least_direct_gap_eV": 1.82, "least_direct_gap_at": "near k = (0.1, −0.08, 0.41)", "sizes_of_the_largest_moments_within_atomic_spheres_μB": {"V": 1.59}}, "structure": {"cell": {"a": 4.572, "b": 5.524, "c": 7.591, "alpha": 86.08, "beta": 89.93, "gamma": 90.05}, "sites": [["V", "1a", 0, 0, 0], ["V", "1e", 0.5, 0.5, 0], ["V", "2i", 0.0323, 0.6766, 0.3331], ["V", "2i", 0.448, 0.1754, 0.3441], ["O", "2i", 0.1894, 0.7016, 0.1033], ["O", "2i", 0.2102, 0.3729, 0.4396], ["O", "2i", 0.3001, 0.8813, 0.4396], ["O", "2i", 0.3105, 0.2003, 0.1099], ["F", "2i", 0.2082, 0.0253, 0.7618], ["F", "2i", 0.2972, 0.5362, 0.7592]], "relaxed_in": "r²SCAN+U (U = 1 eV on V)", "starting_structure": "a calculated one from the Materials Project"}, "ground_state": {"method": "r²SCAN+U", "program": "dft", "energy_above_hull_meV_per_atom": 18, "band_gap_eV": 0.51, "magnetic_order": "ferromagnetic"}, "notes_on_the_results": {"notes": ["Both edges belong to the majority spin.", "The remaining notes are on the crystal's structure and ground state.", "Another structure of this formula, one from the Materials Project in space group Pmn2_1, lies 17 meV per atom below the crystal."]}, "run_times": {"this_property": ["HSE06 single point with band energies (18 atoms, 40 k-points, bands at 8 k-points, spin-polarised): 60 s on 16 vCPUs (AMD EPYC)."]}}